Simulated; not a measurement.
{"formula": "Cs3Pb2CuF9", "space_group": "C2/m", "property": "relaxed structure and formation energy", "method": {"name": "r²SCAN+U (U = 3 eV on Cu)", "program": "dft", "known_error": "On oxides, oxysalts and halides of mono- and divalent Cu in our tests, each left out of the fit of its elements' energies, it missed measured formation enthalpies by 0.02 eV per atom on average. Its competing phases and elements may have used any of our builds. Put on one zero, their energies agreed within 0.13 meV per atom in nine of ten, but about one magnetic run in fifty ended in another state."}, "notes": ["A learned potential took the relaxation's first steps, and DFT finished it. No distortion of lower symmetry was looked for, except any that an order of spins or orbitals brings, so the crystal may be unstable against one.", "The values with spin–orbit coupling rest on a further run, with no atom moved and the spins started along c. All the others leave it out. In our tests on four compounds of Pb, formation energies lay 0.12 eV per atom below measured enthalpies on average without the coupling, and 0.03 below with it.", "The hull is built from a list of measured and predicted phases of these elements, in the same method. Most of those were relaxed by a learned potential and then loosely by DFT, which in a few left the potential's cell as it was.", "The energies of the metals with a U, and of O₂, F₂ and Cl₂, each have a shift that is fitted to measured formation enthalpies.", "A label such as Cs1 counts that element's sites, in the structure's order.", "The formation energy is relative to bcc Cs, fcc Pb, Cu's fitted energy and F₂'s fitted energy.", "Our list of phases has no other structure of this formula, so none was compared.", "Its gap is called direct or indirect in the zone of the magnetic cell, which is twice as large as the crystal's primitive cell and folds its bands.", "In our tests on five chlorides and bromides, the gap in r²SCAN with a U was up to 1.5 eV too narrow. We have tested no fluoride, whose gap may be several eV too narrow.", "r²SCAN+U can choose the wrong magnetic order, or give one to a crystal that really has none.", "Where Cu is beyond divalent, the gap and the moments can be false: r²SCAN with a U gave both to LaCuO₃, whose films are paramagnetic metals (Wang et al., arXiv:2504.07369, 2025).", "With a U, an order of the d orbitals can distort a crystal far more than it really does."], "caution": "Some of these results are doubtful; see the notes after them.", "structure": {"cell": {"a": 11.435, "b": 6.433, "c": 8.019, "beta": 93.18}, "sites": [["Cs", "2a", 0, 0, 0], ["Cs", "4i", 0.3309, 0, 0.6608], ["Pb", "4i", 0.3371, 0, 0.1854], ["Cu", "2c", 0, 0, 0.5], ["F", "2b", 0, 0.5, 0], ["F", "4e", 0.25, 0.25, 0], ["F", "4i", 0.1631, 0, 0.3284], ["F", "8j", 0.0752, 0.2118, 0.6388]], "relaxed_in": "r²SCAN+U (U = 3 eV on Cu)", "before_relaxation": {"source": "a calculated one from the Alexandria database", "space_group": "P-3m1", "cell": {"a": 6.568, "c": 8.065}, "sites": [["Cs", "1a", 0, 0, 0], ["Cs", "2d", "1/3", "2/3", 0.3381], ["Pb", "2d", "1/3", "2/3", 0.8126], ["Cu", "1b", 0, 0, 0.5], ["F", "3e", 0.5, 0, 0], ["F", "6i", 0.1506, 0.8494, 0.6499]]}}, "values": {"formation_energy_eV_per_atom": -2.606, "energy_above_hull_meV_per_atom": 14, "band_gap_eV": 2.5, "gap_is_direct": false, "least_direct_gap_eV": 2.52, "density_g_per_cm3": 5.91, "volume_Å3_per_atom": 19.63, "magnetic_order": "antiferromagnetic", "kind_of_order_is_decided_in_this_method": true, "net_moment_μB_per_formula_unit": 0.0, "formation_energy_with_spin_orbit_eV_per_atom": -2.559, "band_gap_with_spin_orbit_eV": 2.46, "dimensions_of_bonding": 3, "is_polar": false, "nearest_neighbours_Å": {"Cu–F": 1.93, "Pb–F": 2.35, "Cs–F": 3.14}, "neighbours": {"Cs1 and Cs2": "12 F at 3.14 to 3.37 Å [CsF₁₂ cuboctahedron]", "Pb": "6 F at 2.35 to 2.50 Å [PbF₆ octahedron, angles 85 to 96°]", "Cu": "6 F (4 at 1.93 and 2 at 2.38 Å) [CuF₆ octahedron, uneven bonds]", "F1 and F2": "2 Pb at 2.37 to 2.45 Å (180° apart) and 4 Cs at 3.22 to 3.33 Å", "F3": "1 Pb at 2.35 Å, 1 Cu at 2.38 Å (Pb–F–Cu 174°) and 4 Cs (1 at 3.14, 1 at 3.20 and 2 at 3.22 Å)", "F4": "1 Cu at 1.93 Å, 1 Pb at 2.50 Å (Cu–F–Pb 177°) and 4 Cs at 3.22 to 3.37 Å"}, "shortest_distances_of_other_pairs_Å": {"Cs–Pb": 3.82, "Cs–Cu": 3.93}, "lowest_mixture_of_other_formulas": [{"formula": "Cs2CuF4", "space_group": "Cmce", "share_of_atoms": 0.467, "formation_energy_eV_per_atom": -2.568, "structure_is_by_analogy": true}, {"formula": "CsPbF3", "space_group": "Pnma", "share_of_atoms": 0.333, "formation_energy_eV_per_atom": -2.722, "structure_is_by_analogy": true}, {"formula": "PbF2", "space_group": "Fm-3m", "share_of_atoms": 0.2, "formation_energy_eV_per_atom": -2.571, "structure_is_from": "the Materials Project"}], "energy_above_that_mixture_meV_per_atom": 14}, "notes_on_the_results": {"notes": ["The crystal's relaxation began in space group P-3m1 with 15 atoms in the primitive cell, and didn't keep that symmetry.", "Through its 6 F, Pb shares corners with 3 Pb (Pb–F–Pb 180°) and 3 Cu. Through its 6 F, Cu shares corners with 6 Pb. That count leaves out Cs.", "The CsPbF₃ in the mixture lies 12 meV per atom below a measured form, which is in space group Pm-3m (COD 1525673).", "Occupations of the d shells' natural orbitals, out of 1 for each spin, with U = 3 eV on Cu: Cu, majority 1.00 × 2, 0.99 × 3 and minority 1.00 × 2, 0.99 × 2, 0.23.", "The electrons with a U may settle in several states, and this is the lowest that a search found in this cell. The orbitals with a U have less symmetry than the starting structure, and the atoms were free to follow."]}, "run_times": {"relaxation_and_ground_state": ["The learned potential PET-MAD, first guess at the structure, which DFT may not use (15 atoms): 10 s on 4 vCPUs (Intel Xeon).", "r²SCAN+U single point (15 atoms, 36 k-points, spin-polarised): 38 s on 4 vCPUs (Intel Xeon).", "r²SCAN+U search for the lowest filling of the orbitals, 2 runs (15 atoms, spin-polarised, light settings): 82 s (16 k-points) and 2.2 min (18 k-points) on 4 vCPUs (Intel Xeon).", "r²SCAN+U search for the lowest filling of the orbitals (30 atoms, 8 k-points, spin-polarised, light settings): 19 s on 16 vCPUs (Intel Xeon).", "r²SCAN+U single point, 12 runs (15 atoms): from 19 s (36 k-points, light settings) to 45 s (50 k-points, spin-polarised, light settings) on 4 vCPUs (Intel Xeon), summing to 6.4 min.", "r²SCAN+U single point, 10 runs (spin-polarised): from 7 s (30 atoms, 12 k-points, light settings) to 52 s (30 atoms, 72 k-points) on 16 vCPUs, summing to 3.5 min.", "r²SCAN+U relaxation, 3 runs (15 atoms, 36 k-points, spin-polarised): from 22 s (9 steps) to 29 s (5 steps) on 16 vCPUs (Intel Xeon), summing to 74 s.", "r²SCAN+U single point with band energies, 4 runs (30 atoms, spin-polarised): from 28 s (12 k-points, bands at 14 k-points) to 2.2 min (72 k-points, bands at 53 k-points) on 16 vCPUs (Intel Xeon), summing to 5.4 min.", "r²SCAN+U+SOC single point with band energies (30 atoms, 12 k-points, bands at 14 k-points): 1.8 min on 16 vCPUs (Intel Xeon).", "Together these used 4.0 vCPU-hours."]}}